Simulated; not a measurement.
{"formula": "Ba2CeSbO6", "space_group": "C2/m", "property": "a calculation that gave no result", "of": {"calculation": "a slab", "settings": {"faces": 3, "most_electrons": 3000, "hybrid_electrons": 1650, "states": true, "thickness": 12, "hybrid": true}}, "method": {"name": "a slab, for the crystal as relaxed in r²SCAN+U (U = 1 eV on Ce)", "program": "dft"}, "notes": ["The remaining notes are on the crystal's structure and ground state.", "In our tests on UO₂, CeO₂ and CeF₃, the gap in r²SCAN+U was about 1 to 3 eV too narrow (against the measured gaps in Chen and Kaltsoyannis, J. Phys. Chem. C 126, 11426, 2022; Lukens et al., Chemical Science, 2023; and Itoh et al., Journal of Luminescence, 2009).", "r²SCAN+U can choose the wrong magnetic order, or give one to a crystal that really has none."], "caution": "The crystal's structure or ground state is in some doubt; see the notes after the results.", "structure": {"cell": {"a": 10.518, "b": 6.073, "c": 6.116, "beta": 125.3}, "sites": [["Ba", "4i", 0.2487, 0, 0.746], ["Ce", "2a", 0, 0, 0], ["Sb", "2d", 0, 0.5, 0.5], ["O", "4i", 0.2704, 0, 0.2189], ["O", "8j", 0.0271, 0.2681, 0.2985]], "relaxed_in": "r²SCAN+U (U = 1 eV on Ce)", "starting_structure": "a calculated one from the Open Quantum Materials Database"}, "ground_state": {"method": "r²SCAN+U", "program": "dft", "energy_above_hull_meV_per_atom": 0, "magnetic_order": "ferromagnetic", "kind_of_order_is_decided_in_this_method": false}, "notes_on_the_results": {"notes": ["It was stopped before it finished.", "The remaining notes are on the crystal's structure and ground state.", "The magnetic order is undecided, since the lowest states are too close to rank with confidence."]}, "run_times": {"this_calculation": ["The learned potential PET-OMat, first guess at the structure, which DFT may not use (10 atoms): 7 s on 4 vCPUs (Intel Xeon).", "The learned potential PET-OMat, screening and relaxations of candidate slabs, 4 runs (at most 96 atoms): from 98 s (1 face) to 6.5 min (12 faces) on 16 vCPUs (AMD EPYC), summing to 13 min.", "HSE06 single point with band energies (10 atoms, 48 k-points, bands at 2 k-points, spin-polarised): 1.8 min on 16 vCPUs (AMD EPYC).", "r²SCAN+U single point with band energies (10 atoms, 48 k-points, bands at 1 k-point, spin-polarised): 21 s on 4 vCPUs (AMD EPYC).", "r²SCAN+U single point, 3 runs (20 atoms, 40 k-points, spin-polarised): 26 to 33 s each on 16 vCPUs (AMD EPYC), summing to 85 s.", "r²SCAN+U single point, 2 runs (spin-polarised): 4.2 min (20 atoms, 750 k-points) and 47 min (80 atoms, 30 k-points, cell with vacuum) on 32 vCPUs (Intel Xeon).", "r²SCAN+U relaxation in a fixed cell, with its SCF unconverged, 6 runs (80 atoms, 4 k-points, spin-polarised, cell with vacuum): 14 to 24 min each on 16 vCPUs (AMD EPYC), summing to 1.9 h.", "r²SCAN+U relaxation in a fixed cell, with its SCF unconverged, 2 runs (80 atoms, 12 k-points, spin-polarised, cell with vacuum, 2 steps): 46 to 63 min each on 32 vCPUs.", "r²SCAN+U relaxation in a fixed cell, 3 runs (20 atoms, 40 k-points, spin-polarised): from 2.0 min (5 steps) to 2.5 min (4 steps) on 16 vCPUs (AMD EPYC), summing to 6.7 min.", "r²SCAN+U relaxation in a fixed cell, 8 runs (80 atoms, spin-polarised, cell with vacuum): from 2.3 h (12 k-points, 9 steps) to 5.0 h (4 k-points, 10 steps) on 32 vCPUs, summing to 30 h.", "r²SCAN+U single point, with its SCF unconverged, 2 runs (120 atoms, 4 k-points, spin-polarised, cell with vacuum): 17 to 37 min each on 32 vCPUs (AMD EPYC).", "r²SCAN+U single point, out of memory (120 atoms, 4 k-points, spin-polarised, cell with vacuum): 18 s on 32 vCPUs (AMD EPYC).", "Together these used 1099 vCPU-hours."]}}